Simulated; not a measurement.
{"material": "amorphous Zn₅₀Si₃₀W₂₀ oxide", "nominal_atomic_percent": {"O": 62.96, "Si": 11.11, "W": 7.41, "Zn": 18.52}, "how_its_cells_were_made": "The learned potential PET-MAD-S 1.6 cooled 6 melts of about 99 atoms (starting temperature 3500 to 3900 K) at 76 to 85 K/ps, with its pressure corrected to DFT's, to 45% of their starting temperature, and then to 300 K in a few ps. VASP, in r²SCAN+rVV10 without spin, then relaxed each glass's atoms and volume at 0 K. Springs kept the hot anions from pairing. So fast a quench leaves more disorder than a real glass has, and the composition may really crystallise or unmix.", "cell": "Number 3 of 6. One cell's values scatter about the glass's.", "atoms_in_the_cell": {"O": 61, "Si": 11, "W": 7, "Zn": 18}, "structure": {"method": "A learned potential's quench, last relaxed in r²SCAN+rVV10 by our DFT code.", "cubic_cell_side_angstrom": 10.749, "positions_angstrom": {"O": [[5.4, 6.15, 7.83], [3.14, 7.23, 5.24], [9.0, 6.89, 8.11], [3.62, 3.7, 1.08], [4.58, 8.69, 1.85], [5.13, 10.25, 7.24], [4.55, 3.42, 3.33], [8.31, 2.49, 10.51], [9.47, 0.58, 4.85], [5.62, 7.48, 4.64], [0.71, 0.96, 3.25], [1.53, 2.99, 10.45], [1.25, 0.08, 0.82], [1.33, 3.77, 7.47], [9.07, 7.86, 5.62], [2.18, 4.36, 4.72], [7.45, 10.12, 3.64], [3.45, 10.43, 5.3], [6.57, 10.65, 0.96], [7.94, 2.39, 3.61], [7.31, 8.85, 7.37], [9.34, 3.7, 8.36], [7.5, 0.54, 6.43], [5.81, 8.28, 10.1], [6.17, 2.92, 1.3], [6.54, 5.14, 2.93], [3.11, 1.39, 8.5], [3.89, 0.69, 2.88], [5.4, 5.64, 0.53], [8.68, 5.91, 3.98], [10.06, 6.92, 1.3], [7.22, 4.43, 6.06], [7.43, 7.98, 1.77], [10.41, 9.45, 2.43], [2.07, 8.5, 2.54], [9.42, 0.85, 1.44], [0.25, 5.24, 9.71], [5.75, 1.12, 4.63], [3.97, 0.32, 0.15], [8.61, 5.04, 10.61], [0.23, 7.19, 3.89], [0.64, 8.46, 9.93], [1.47, 6.72, 7.77], [0.78, 9.57, 4.74], [1.63, 5.36, 1.04], [9.77, 9.44, 7.54], [3.49, 2.25, 5.21], [4.6, 5.03, 5.31], [4.77, 3.31, 7.29], [1.01, 1.16, 5.95], [10.59, 5.6, 5.88], [3.67, 8.23, 7.88], [6.82, 4.06, 8.91], [0.05, 0.94, 9.08], [10.07, 3.97, 1.79], [6.76, 0.33, 8.96], [4.01, 6.02, 2.91], [3.24, 4.83, 9.53], [9.19, 9.71, 10.26], [3.04, 7.42, 10.38], [1.66, 9.74, 8.22]], "Si": [[4.14, 0.89, 4.47], [3.7, 3.78, 4.62], [6.71, 10.35, 7.52], [0.06, 0.28, 1.91], [0.31, 0.38, 4.74], [4.36, 6.48, 4.45], [8.29, 3.8, 9.58], [8.74, 8.13, 7.19], [2.47, 4.27, 0.1], [9.81, 6.6, 4.88], [0.74, 8.63, 3.42]], "W": [[10.6, 9.92, 9.07], [2.22, 7.94, 8.82], [7.61, 0.79, 4.58], [6.06, 8.91, 0.96], [6.0, 4.56, 7.34], [5.27, 4.4, 1.81], [10.35, 5.33, 0.63]], "Zn": [[9.2, 8.58, 1.09], [8.69, 2.61, 1.73], [1.25, 3.03, 5.76], [2.99, 10.09, 1.73], [7.72, 4.22, 4.2], [3.05, 3.36, 8.22], [4.72, 0.37, 9.07], [7.11, 7.01, 3.51], [8.0, 0.61, 10.45], [5.05, 1.33, 1.43], [2.57, 0.37, 6.95], [2.3, 1.22, 10.33], [4.68, 6.4, 9.66], [10.28, 5.46, 7.86], [0.29, 2.93, 8.87], [4.32, 8.79, 6.05], [1.78, 6.0, 5.86], [2.78, 6.91, 1.66]]}}, "density": {"method": "The volume that VASP's r²SCAN+rVV10 gave after the learned potential's quench.", "known_error": "It was 4% from the measured density (root mean square) in 45 oxide glasses and dense films.", "g_per_cm3": 5.01}, "thermal_conductivity": {"method": "Calculated by the harmonic theory of Allen and Feldman, in r²SCAN+rVV10 without spin, by our plane-wave PAW DFT code. That relaxed the cell's atoms again at its volume, to 0.003 eV/Å, and found its force constants by perturbation theory, at 500 eV and Γ. They were interpolated to 4×4×4 wavevectors, with the long-ranged forces of the Born charges. A mode's diffusivity sums its couplings to the others by the heat flux, and we gave that sum's delta function a Gaussian's standard deviation of 1.2 meV, which is four spacings of the lower half of the modes. The modes have Bose–Einstein statistics, and the structure is frozen at every temperature. Anharmonicity, the long free paths of sound waves, any electrons' heat and a film's interfaces are left out.", "known_error": "It usually reads low, and it failed its check on films. For about 55 bulk oxide glasses at room temperature, it gave a median 0.8 of the measured value, and 0.65 to 1.1 for eight in ten. About a quarter of those were measured as diffusivities, which we multiplied by our own heat capacities. For 19 oxide and nitride films the median was 0.8 too, but that range was 0.5 to 1.6, and it predicted the changes between one laboratory's films no better than assuming none. In–Zn and In–Ga–Zn oxides read 0.45 to 0.75, and no oxide of Hf or Zr could be checked. Other temperatures are nearly unchecked, and the cold values can be much lower still, as Si₃N₄'s was at 100 K.", "at_300_k_w_per_m_k": 0.62, "along_x_y_and_z_at_300_k_w_per_m_k": [0.697, 0.591, 0.572], "by_temperature_w_per_m_k": {"100 K": 0.376, "150 K": 0.476, "200 K": 0.541, "250 K": 0.586, "300 K": 0.62, "400 K": 0.666, "500 K": 0.695, "600 K": 0.713}}, "dielectric_response": {"method": "Perturbation theory in r²SCAN+rVV10 by our DFT code, on a shifted 2×2×2 mesh, with the ions' part from the harmonic modes at Γ. One soft mode can dominate that part in a cell.", "known_error": "These weren't themselves checked against measurements. In 356 oxide cells both constants were a median 2% above those of a method in VASP, whose static constant erred by about 25% against measured oxides. That one was 1.6 to 1.8 times too high for five of nine films with much La or Zr, and only 0.4 to 0.6 of the four highest measured constants, those of Nb₂O₅, SrTa₂O₆, LaLuO₃ and a bismuth borate.", "electronic_dielectric_constant": 3.34, "static_dielectric_constant": 9.63, "mean_born_charges_e": {"O": -1.84, "Si": 3.38, "W": 4.89, "Zn": 2.26}}, "run_times": ["r²SCAN+rVV10 relaxation, perturbation theory with a field and Allen–Feldman sums in our DFT code (97 atoms): 510 s on 16 vCPUs (AMD EPYC)."]}